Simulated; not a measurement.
{"property": "capture of carriers at a defect's level", "host": "α-Al₂O₃", "formula": "Al2O3", "space_group": "R-3c", "defect": "Tc on a site of Al", "symbol": "Tc_Al", "level": "(+3/+2)", "series": ["Capture at the levels of Tc_Al in α-Al₂O₃", "Capture at the (+3/+2) level of Tc_Al in α-Al₂O₃, alone and with a neighbouring defect", "Capture at the (+3/+2) level of defects on a site of Al in α-Al₂O₃", "Capture at the (+3/+2) level of Tc on a cation's site, in several hosts"], "method": "Every value is calculated by DFT, and not measured, in our plane-wave PAW DFT code. Each is under its method's name: the screened hybrid HSE06; DD-r²SCAN, which is r²SCAN with a share of 1/ε∞ = 0.322 of unscreened exact exchange; the middle-range hybrid HISS; or plain r²SCAN, whose gap is too narrow. The cell has 190 sites, on r²SCAN's lattice, with one mean-value k-point and smooth cutoffs centred on 510 eV (HSE06 and HISS) and 540 eV (DD-r²SCAN and r²SCAN). Each charge's start came from a search of many sites, shapes and spins in r²SCAN and HSE06. HSE06 relaxed those starts. To find two states that a downhill path joins, one charge's structure is then given the other charge and relaxed. Each method relaxed both states at those spins, and followed each along the line through the minima, with closed shells kept unpolarised. Lower electronic states were searched for at both minima's structures, and not at the other points. The points take a looser SCF tolerance than the default, which moved a test's energy by under 0.2 meV. Where the carrier leaves its orbital on the defect, the difference of the two curves is extended as a straight line. Levels have Kumagai and Oba's correction (Phys. Rev. B 89, 195205), and count from that method's own band edges. The ions beyond the cell are added, as a second vibration that a point charge displaces, to the relaxation energies, Huang–Rhys factors, light, barriers and cross-sections. Cross-sections follow Alkauskas, Yan and Van de Walle (Phys. Rev. B 90, 075202), on each method's anharmonic curves. All take HSE06's electron–phonon coupling with the bands within 26 meV of the edge, uncorrected for the cell's charge, and a point charge's Sommerfeld factor at HSE06's harmonic mean mass. That analysis is by our own code. There is no spin–orbit coupling, dispersion term, vibrational entropy or narrowing of the gap by vibrations.", "lab_check": {"result": "This kind missed most of the marks that were set before it was compared with measurements. Only its levels passed. The figures are HSE06's, mostly for Si, Ge and GaN, and no gate oxide or silicon nitride was checked.", "levels": "Passed in HSE06 and DD-r²SCAN, and missed in the other two. 55 of 57 were found, and missed by 0.13 eV on average (10% of the gap), and by up to 0.67. DD-r²SCAN's missed by 0.13, HISS's by 0.18 and r²SCAN's by 0.28. Differences within a host missed by 0.14 eV, which is 90% of their mean size, though those over 0.2 eV had the right sign in 93% of pairs. The only three in oxides (Ga₂O₃ and ZnO) were all about 0.4 eV too shallow (34 to 71% of their depth). HSE06's gaps of GaN and AlN are 8% too narrow, and the other hybrids' 5 to 16% too wide. Oxides' gaps may be further off.", "relaxation_energies": "Missed. 20 were too large by 0.17 eV on average (53% of the measured mean), as an offset and not a factor, and the other hybrids' were larger still. In GaN about 0.07 eV of that comes from how the measured ones are defined. Changes within a host were good to 28%, and those over 0.1 eV had the right sign in 96% of pairs. Ten phonon energies were 37% too low, largely as they leave out the ions beyond the cell.", "light": "Missed. All 16 energies were too low, by 0.45 eV on average (17%; DD-r²SCAN's missed by 12% and HISS's by 11%) and by up to 1.3 in ZnO, though changes over 0.2 eV within a host all had the right sign. Ten widths in GaN were within 11% on average, but their order was unreliable.", "cross_sections": "Missed badly. 30 of 44 got a value. The 16 that release under three times their relaxation energy were off by a median factor of 10, and by up to 10⁵. The other 14 were off by a median factor of about 6,000, and by up to 10¹⁰ or more, nearly all too low, as were all 7 at attractive centres.", "barriers": "Missed. The cross-sections' own had a value for only 11, which missed by 0.02 eV on average, or as much as their size. Of the 16 classical barriers on the curves, 8 were under 0.1 eV, and the rest were 0.12 to 2.3 eV. So a high barrier or a small cross-section here doesn't show that the real capture is slow."}, "known_error": "A random sample, of 69 levels of 25 defects, was repeated in HSE06 in a cell about twice as large, at one k-point. In gaps over 2 eV the levels moved by 0.3% of the gap on average, the relaxation energies by 1.5% of their mean and the barriers by 5% of theirs. In narrower gaps those were 1.3%, 7% and 27%, the last mostly in a few cases. Cross-sections typically moved under twofold, but at worst by over 10⁵ (in Ge). By the later, fuller set of those repeats, about one in nine distances between the minima, and one in seven Huang–Rhys factors, moved by 10% or more. Searching 26 crossings in all coordinates changed their barriers by about 20% of their mean, and lowered 5 by over 0.1 eV. In a small cell, VASP's HSE06 repeated 172 sums of the two relaxation energies to 0.3% of their mean in the wider gaps, and to 0.5% in the narrower. In one more it ended in another electronic state, and was 55% higher. A barrier that rests on an extended curve is rough. Searching 47 defects again, with three times the random moves, found a state that was over 0.1 eV lower at 5 of their 154 stable charges (3%), all in oxides.", "definitions": "Q is the mass-weighted distance along the straight line from the higher charge's minimum (x = 0) to the lower's (x = 1). A charge's relaxation energy is its energy at the other's structure above its own minimum. Its phonon energy is from the cell's curvature along Q about that minimum, and its Huang–Rhys factor counts the phonons in its relaxation. A barrier on the curves is the least classical energy at which the two states meet, with the carrier at its band's edge. Tunnelling or a crossing off the line can make a real activation energy far lower, and a repulsive centre's field adds to it. Marcus's is (released − λ)²/4λ, for the mean relaxation energy λ, where the two are within twofold. A capture is inverted if it releases more than the final charge's relaxation energy. Light's energies are vertical ones, between the level and that band's edge. They're given where they lie in the gap and both charges keep the carrier on the defect, and don't show that it glows. A width is at half height, for a Gaussian. It takes one vibration along the line for all those in the cell, and so is narrower than they would give wherever soft and stiff ones both take part. A cross-section is for direct capture by many phonons alone, into one final structure, and is the coefficient over √(3kT/m), with the density-of-states mass. It leaves out capture through excited or hydrogen-like states, other vibrations, Auger capture and light, so a real one can be far larger. The carrier is taken to be in its band, though many oxides trap holes by themselves. A host's atom between the sites, with an empty site beside it, has sometimes just swung aside by about 1 Å, with its bonds whole. A small v is a vacancy.", "notes_with_values_in_HSE06_unless_they_name_another_method": ["Some of these results are doubtful; see the notes after them."], "band_gap_eV": {"HSE06": 8.11, "DD-r²SCAN": 10.15, "HISS": 9.45, "r²SCAN": 7.15}, "level_above_valence_band_eV": {"HSE06": 0.31, "DD-r²SCAN": 0.88, "HISS": 0.47, "r²SCAN": -0.15}, "distance_between_the_minima_u½Å": {"HSE06": 1.11, "DD-r²SCAN": 1.19, "HISS": 1.19, "r²SCAN": 0.99}, "longest_move_of_an_atom_Å": {"HSE06": 0.12, "DD-r²SCAN": 0.13, "HISS": 0.13, "r²SCAN": 0.11}, "part_of_each_relaxation_energy_from_ions_beyond_the_cell_eV": 0.39, "states": [{"charge": 3, "net_spin_μB": 1, "structure_in_HSE06": "One Tc lies on a 6-fold site of Al, with 6 O at 1.75 to 1.97 Å.", "relaxation_is_a_rough_one_from_an_extended_curve_in": "r²SCAN", "relaxation_energy_eV": {"HSE06": 1.03, "DD-r²SCAN": 1.16, "HISS": 1.18, "r²SCAN": 0.85}, "phonon_energy_meV": {"HSE06": 68, "DD-r²SCAN": 69, "HISS": 70, "r²SCAN": 65}, "Huang_Rhys_factor": {"HSE06": 13.0, "DD-r²SCAN": 15.0, "HISS": 15.0, "r²SCAN": 11.0}}, {"charge": 2, "net_spin_μB": 2, "structure_in_HSE06": "One Tc lies on a 6-fold site of Al, with 6 O at 1.84 to 1.99 Å.", "relaxation_energy_eV": {"HSE06": 1.09, "DD-r²SCAN": 1.22, "HISS": 1.23, "r²SCAN": 0.94}, "phonon_energy_meV": {"HSE06": 69, "DD-r²SCAN": 70, "HISS": 71, "r²SCAN": 68}, "Huang_Rhys_factor": {"HSE06": 14.0, "DD-r²SCAN": 15.0, "HISS": 15.0, "r²SCAN": 12.0}}], "electron_capture": {"reaction": "Tc_Al(+3) + e⁻ → Tc_Al(+2)", "centre": "attractive", "energy_released_eV": {"HSE06": 7.81, "DD-r²SCAN": 9.27, "HISS": 8.97, "r²SCAN": 7.3}, "barrier_rests_on_an_extended_curve_in": "HSE06, DD-r²SCAN, HISS and r²SCAN", "barrier_on_the_curves_eV": {"HSE06": "over 2.5", "DD-r²SCAN": "over 2.5", "HISS": "over 2.5", "r²SCAN": "over 2.5"}, "Marcus's_barrier_eV": {"HSE06": "over 2.5", "DD-r²SCAN": "over 2.5", "HISS": "over 2.5", "r²SCAN": "over 2.5"}, "emitted_light_eV": {"HSE06": 6.72, "DD-r²SCAN": 8.05, "HISS": 7.75, "r²SCAN": 6.36}, "its_width_at_0_K_eV": {"HSE06": 0.7, "DD-r²SCAN": 0.73, "HISS": 0.74, "r²SCAN": 0.67}, "doubts_on_the_cross_section": "In HSE06 the capture releases over three times its relaxation energy, where one vibration gives far too little, and other routes usually take over. The coupling is that of one of several orbitals of nearly the same energy, so the carrier's own may differ. An attractive centre often captures much faster through its hydrogen-like states.", "direct_multiphonon_cross_section_at_300_K_cm²": {"HSE06": "under 1e-24", "DD-r²SCAN": "under 1e-24", "HISS": "under 1e-24", "r²SCAN": "under 1e-24"}, "in_HSE06": {"coupling_eV_per_u½Å": 0.0062, "coupling_taken_at": "Tc_Al(+2)", "Sommerfeld_factor_at_300_K": 30.0}}, "hole_capture": {"reaction": "Tc_Al(+2) + h⁺ → Tc_Al(+3)", "centre": "repulsive", "energy_released_eV": {"HSE06": 0.31, "DD-r²SCAN": 0.88, "HISS": 0.47, "r²SCAN": -0.15}, "barrier_on_the_curves_eV": {"DD-r²SCAN": 0.02}, "Marcus's_barrier_eV": {"HSE06": 0.13, "DD-r²SCAN": 0.02, "HISS": 0.11, "r²SCAN": 0.31}, "absorbed_light_that_frees_the_carrier_eV": {"HSE06": 1.4, "DD-r²SCAN": 2.09, "HISS": 1.7, "r²SCAN": 0.79}, "doubts_on_the_cross_section": "With the coupling at Tc_Al(+2) instead, HSE06 gives 8.3e-23 cm². A point charge overstates the repulsion of so heavy or weakly screened a carrier.", "direct_multiphonon_cross_section_at_300_K_cm²": {"HSE06": 6.9e-24, "DD-r²SCAN": 2.8e-22, "HISS": 1.7e-23, "r²SCAN": "under 1e-24"}, "its_range_among_the_hybrids_in_decades": 1.6, "in_HSE06": {"coupling_eV_per_u½Å": 0.0048, "coupling_taken_at": "Tc_Al(+3)", "Sommerfeld_factor_at_300_K": 5.9e-06, "coefficient_at_300_K_cm³_per_s": 5.5e-17, "cross_section_cm²": {"150 K": "under 1e-24", "450 K": 6.5e-23}, "its_activation_energy_near_300_K_eV": 0.15}}, "agreement_between_methods": {"the_level_lies": {"in the gap's lower half": "HSE06, DD-r²SCAN and HISS", "outside the gap": "r²SCAN"}, "the_lower_barrier_on_the_curves_is": {"the hole's": "HSE06, DD-r²SCAN, HISS and r²SCAN"}, "the_electron's_capture_is": {"inverted": "HSE06, DD-r²SCAN, HISS and r²SCAN"}, "the_hole's_capture_is": {"not inverted": "HSE06, DD-r²SCAN, HISS and r²SCAN"}, "range_of_λ_among_the_hybrids_as_percent_of_its_mean": 12}, "atoms_in_HSE06": {"orbital_that_takes_the_carrier": "By Löwdin's projections at x = 0.5 and one k-point, which can make like atoms differ, it has 56% on Tc1 (mostly d), 10% on O2 (mostly p) and 10% on O1 (mostly p), and 1% on the half of the atoms that is furthest from the defect.", "bonds_and_near_distances_that_change_most_Å_from_+3_to_+2": ["Al3–O2 2.166 → 2.000", "Al1–O1 2.234 → 2.115", "Al4–O1 2.212 → 2.107", "O2–Tc1 1.837 → 1.931", "O1–Tc1 1.754 → 1.844", "Al2–O1 1.983 → 1.906"], "columns": "atom | place at x = 0, in Å from the defect's middle | move to x = 1, in Å | moments at x = 0 and 1, in μB | Bader charges likewise", "nearest_atoms": ["Tc1 | 0.00 0.00 0.00 | 0.01 0.01 0.01 | 0.74 1.50 | 2.66 2.46", "O1 | 0.76 -1.31 0.88 | 0.08 -0.08 0.00 | -0.02 0.06 | -1.15 -1.34", "O2 | -1.63 -0.01 0.84 | -0.06 -0.07 0.07 | 0.07 0.12 | -1.28 -1.46", "O3 | 0.74 1.44 0.90 | 0.00 0.03 0.01 | 0.10 0.08 | -1.32 -1.38", "O4 | -0.70 1.29 -1.29 | -0.02 0.01 -0.02 | 0.00 0.04 | -1.46 -1.51", "O5 | -0.79 -1.24 -1.29 | 0.02 0.00 -0.01 | 0.02 0.02 | -1.45 -1.48", "O6 | 1.48 -0.01 -1.30 | 0.02 -0.01 -0.01 | 0.05 0.06 | -1.48 -1.51", "Al1 | 2.52 -1.40 -0.49 | -0.04 0.00 0.03 | 0.00 0.01 | 2.58 2.59", "Al2 | -0.09 -2.84 1.82 | 0.03 0.03 -0.03 | 0.00 0.01 | 2.59 2.59", "Al3 | -2.44 -1.41 2.28 | 0.03 0.03 -0.03 | 0.00 0.01 | 2.59 2.59", "Al4 | 2.46 -1.38 2.30 | -0.03 0.00 -0.03 | 0.00 0.00 | 2.59 2.59"]}, "curves_in_HSE06": {"columns": "x | Q in u½Å | the cell's energy in eV above its own minimum, of Tc_Al(+3) | of Tc_Al(+2). Brackets mark a point that the curve leaves out, as one charge's electrons are changing their state there or before it, and a dash one that wasn't obtained.", "points": ["-1.86 | -2.06 | 2.612 | –", "-1.38 | -1.54 | 1.411 | (3.995)", "-0.92 | -1.02 | 0.610 | 2.556", "-0.46 | -0.51 | 0.146 | 1.462", "0.00 | 0.00 | 0.000 | 0.694", "0.25 | 0.28 | 0.042 | 0.393", "0.50 | 0.56 | 0.166 | 0.176", "0.75 | 0.83 | 0.368 | 0.044", "1.00 | 1.11 | 0.637 | 0.000", "1.45 | 1.60 | (1.176) | 0.142", "1.91 | 2.13 | – | 0.604", "2.39 | 2.65 | – | 1.407", "2.87 | 3.19 | – | 2.601"]}, "host_crystal": {"primitive_cell_Å": ["-4.7596 0.0000 0.0000", "2.3798 -4.1219 0.0000", "-2.3798 1.3740 4.3321"], "supercell_matrix": [[-2, -3, -1], [0, 2, -1], [3, 0, -1]], "nearest_image_Å": 12.7, "means_over_directions_in_r²SCAN": {"optical_permittivity": 3.1, "static_permittivity": 10.1, "mean_longitudinal_optical_phonon_meV": 108}, "masses_of_one_band_and_valley_in_HSE06": {"electron": {"density_of_states": 0.38, "harmonic_mean": 0.38}, "hole": {"density_of_states": 2.1, "harmonic_mean": 0.9}}}, "notes_on_the_results": {"notes_with_values_in_HSE06_unless_they_name_another_method": ["In r²SCAN the level lies outside the gap, so one of the two charges would give up its carrier to a band."]}, "run_times": ["HSE06 relaxation and search for lower electronic states in our DFT code, 3 runs (190 atoms): 30 to 45 s each on one H100.", "HSE06 in our DFT code: both charges' relaxations, the points of both curves, and the searches for lower electronic states (190 atoms): 251 s on one H100.", "HSE06 relaxation of the perfect supercell, and band edges in the primitive cell, in our DFT code (190 atoms): 22 s on one H200.", "HSE06 electron–phonon couplings with the band edges in our DFT code (190 atoms): 155 s on one H100.", "DD-r²SCAN in our DFT code: both charges' relaxations, the points of both curves, and the searches for lower electronic states (190 atoms): 354 s on one H100.", "DD-r²SCAN relaxation of the perfect supercell, and band edges in the primitive cell, in our DFT code (190 atoms): 14 s on one H200.", "HISS in our DFT code: both charges' relaxations, the points of both curves, and the searches for lower electronic states (190 atoms): 346 s on one H100.", "HISS relaxation of the perfect supercell, and band edges in the primitive cell, in our DFT code (190 atoms): 28 s on one H200.", "r²SCAN in our DFT code: both charges' relaxations, the points of both curves, and the searches for lower electronic states (190 atoms): 913 s on 32 vCPUs (AMD EPYC 9755).", "r²SCAN relaxation of the perfect supercell, and band edges in the primitive cell, in our DFT code (190 atoms): 12 s on 32 vCPUs (AMD EPYC)."]}